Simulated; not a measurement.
{"formula": "TlPd3O4", "space_group": "Fm-3m", "property": "band gap under pressure", "method": {"name": "r²SCAN, from cells of slightly less and more volume with the shape and atoms relaxed, at 0 K", "program": "dft", "known_error": "In our tests of r²SCAN on nine mostly stiff crystals without moments, the gap's dE/d ln V was on average 1.0 eV from the measured one and its dE/dP 7 meV per GPa, though a soft crystal's error per GPa can be many times that."}, "notes": ["The slopes leave out spin–orbit coupling, which can change them.", "The remaining notes are on the crystal's structure and ground state.", "In our tests on compounds of Rh, Ir, Pd, Pt or Au with oxygen or a halogen, the gap in r²SCAN was typically 30 to 50% narrower than HSE06's, which may itself be too wide.", "With spin–orbit coupling a gap in r²SCAN is usually too narrow, so it needn't be nearer the real one than the gap without."], "structure": {"cell": {"a": 9.621}, "sites": [["Tl", "4a", 0, 0, 0], ["Tl", "4b", 0.5, 0.5, 0.5], ["Pd", "24d", 0, 0.25, 0.25], ["O", "32f", 0.1418, 0.1418, 0.1418]], "relaxed_in": "r²SCAN", "starting_structure": "a calculated one from the Materials Project"}, "values": {"gap_slope_with_pressure_meV_per_GPa": 17.0, "gap_slope_with_log_volume_eV": -2.74, "least_direct_gap_slope_with_log_volume_eV": -1.99, "hydrostatic_bulk_modulus_GPa": 161}, "ground_state": {"method": "r²SCAN", "program": "dft", "energy_above_hull_meV_per_atom": 0, "band_gap_eV": 1.41, "band_gap_with_spin_orbit_eV": 1.2, "magnetic_order": "none"}, "notes_on_the_results": {"notes": ["With 2% less and more volume (steps of 0.02 in ln V), and the shape and atoms relaxed, the pressure changes by +3.39 and −3.07 GPa, which is a bulk modulus of 161 GPa.", "The r²SCAN gap changes by +56 meV when squeezed and by −54 meV when stretched, so dE/d ln V is −2.74 eV and dE/dP is 17.0 meV per GPa.", "The least direct gap changes by +39 meV when squeezed and by −41 meV when stretched, so its dE/d ln V is −1.99 eV and its dE/dP is 12.3 meV per GPa."]}, "run_times": {"this_property": ["r²SCAN relaxation in a fixed cell, 3 runs (16 atoms, 6×6×6 k-mesh): from 6 s (1 step) to 8 s (3 steps) on 16 vCPUs (AMD EPYC), summing to 20 s.", "r²SCAN single point with band energies, 3 runs (16 atoms, 4×4×4 k-mesh, bands at 23 k-points): 9 to 10 s each on 4 vCPUs (AMD EPYC), summing to 29 s.", "Together these used 7.3 vCPU-minutes."]}}